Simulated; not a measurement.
{"material": "amorphous Sb₄₇Se₅₃", "nominal_atomic_percent": {"Sb": 47.0, "Se": 53.0}, "how_its_cells_were_made": "A learned potential (a NEP) cooled 6 melts of about 100 atoms (starting temperature 1200 K) at 0.7 K/ps, under 0.3 GPa, and another, PET-MAD, annealed them. VASP, in r²SCAN+rVV10 without spin, then relaxed each glass's atoms and volume at 0 K. The melts were cooled under a load, which was chosen to bring six trial glasses near their measured densities. So fast a quench leaves more disorder than a real glass has, and the composition may really crystallise or unmix.", "remarks": ["Some of these results are doubtful; see the notes after them."], "cells": 5, "density": {"method": "The volume that VASP's r²SCAN+rVV10 gave after the learned potential's quench.", "known_error": "It was about 4% under the measured density in 32 chalcogenide glasses and films.", "g_per_cm3": 5.34}, "thermal_conductivity": {"method": "Calculated by the harmonic theory of Allen and Feldman, in r²SCAN+rVV10 without spin, by our plane-wave PAW DFT code. That relaxed each cell's atoms again at its volume, to 0.003 eV/Å, and found its force constants by perturbation theory, at 300 eV and Γ. They were interpolated to 4×4×4 wavevectors, with the long-ranged forces of the Born charges. A mode's diffusivity sums its couplings to the others by the heat flux, and we gave that sum's delta function a Gaussian's standard deviation of 0.31 to 0.33 meV, which is four spacings of the lower half of the modes. The modes have Bose–Einstein statistics, and the structure is frozen at every temperature. Anharmonicity, the long free paths of sound waves, any electrons' heat and a film's interfaces are left out.", "known_error": "It usually reads low, and it failed its check on changes. For about 35 chalcogenide glasses and films at room temperature, it gave a median of about 0.75 of the measured value, and 0.6 to 1.15 for eight in ten. Most bulk selenides read about 0.7, as did Ge₂Sb₂Te₅, the best-measured film, while one laboratory's films and two Te-rich glasses mostly read high. It followed the changes among bulk Ge–Ga–Se glasses, but among like tellurides it did worse than assuming none. Other temperatures are unchecked, and many such glasses soften or crystallise below 600 K.", "numerical_tests": "In tests on about ten chalcogenide cells, another k-point moved the value at 300 K by up to 4%, and the recommended 500 eV by about 1% at most. Leaving out the Born charges' forces lowered it by 2 to 6%. VASP's force constants, with our own sum, gave 7% more in one cell. Twice the atoms moved GeSe₂'s by −1 ± 3%.", "cautions": ["Some of these results are doubtful; see the notes after them."], "at_300_k_w_per_m_k": 0.176, "its_standard_error_over_the_cells": 0.003, "by_cell_at_300_k_w_per_m_k": {"1": 0.167, "2": 0.17, "3": 0.179, "4": 0.182, "5": 0.184}, "thermal_diffusivity_at_300_k_mm2_per_s": 0.135, "by_temperature_w_per_m_k": {"100 K": 0.158, "150 K": 0.169, "200 K": 0.173, "250 K": 0.175, "300 K": 0.176, "400 K": 0.177, "500 K": 0.178, "600 K": 0.178}, "notes_on_the_results": {"cautions": ["In cell 2, some interpolated modes away from Γ are imaginary, and are left out."]}}, "minimum_thermal_conductivity": {"method": "Cahill and Pohl's formula, for comparison, with the speeds of sound from Voigt's averages of VASP's r²SCAN+rVV10 elastic constants. For those a learned potential proposed how the ions follow a strain.", "known_error": "It reads high. For about 35 chalcogenides, the value at 300 K was a median 1.3 times the measured one, and 1.1 to 2.1 for eight in ten. Such cells' Young's moduli average about 14% under the measured ones, so the speeds are probably a little low.", "longitudinal_and_transverse_speeds_km_per_s": [2.34, 1.27], "at_300_k_w_per_m_k": 0.27, "at_high_temperature_w_per_m_k": 0.28}, "thermodynamics": {"method": "Our harmonic sums over the same r²SCAN+rVV10 modes of our DFT code, at constant volume.", "known_error": "They weren't checked against measurements. They leave out anharmonicity, expansion, the glass transition and the configurational entropy.", "heat_capacity_j_per_g_k": {"100 K": 0.196, "150 K": 0.223, "200 K": 0.235, "250 K": 0.24, "300 K": 0.244, "400 K": 0.247, "500 K": 0.249, "600 K": 0.25}, "vibrational_entropy_at_300_k_j_per_k_and_mole_of_atoms": 45.5, "zero_point_energy_mev_per_atom": 21.2}, "vibrations": {"method": "Our sums over the same harmonic r²SCAN+rVV10 modes and Allen–Feldman diffusivities of our DFT code, with the cells pooled. A participation ratio is 1 where all atoms share a mode's energy equally.", "known_error": "They weren't checked against measurements. In four cells of various glasses, VASP's wavenumbers agreed within about 5 cm⁻¹ (root mean square). So small a cell describes the lowest band poorly, and overstates a localised mode's participation ratio.", "columns": ["per cent of the modes", "their mean diffusivity in mm²/s", "per cent of the conductivity at 300 K", "their mean participation ratio at Γ", "per cent of the infrared intensity at Γ, by the Born charges of every cell"], "by_wavenumber_per_cm": {"0 to 20": [2.6, 0.515, 10.3, 0.4, 0.6], "20 to 40": [10.2, 0.296, 23.1, 0.5, 2.7], "40 to 60": [13.3, 0.207, 20.9, 0.51, 4.9], "60 to 80": [13.3, 0.153, 15.4, 0.46, 7.1], "80 to 100": [11.5, 0.112, 9.7, 0.39, 8.8], "100 to 120": [7.2, 0.074, 4.0, 0.26, 8.6], "120 to 140": [3.3, 0.049, 1.2, 0.11, 8.2], "140 to 160": [6.7, 0.044, 2.2, 0.14, 15.3], "160 to 180": [8.6, 0.064, 3.9, 0.22, 18.8], "180 to 200": [10.3, 0.077, 5.6, 0.28, 14.8], "200 to 220": [9.8, 0.048, 3.3, 0.22, 8.1], "220 to 240": [3.2, 0.017, 0.4, 0.09, 2.1]}}, "dielectric_response": {"method": "Perturbation theory in r²SCAN+rVV10 by our DFT code, on one shifted k-point, with the ions' part from the harmonic modes at Γ. One soft mode can dominate that part in a cell, so these are medians over every cell.", "known_error": "These weren't checked against measurements, and defect levels in a quenched cell's gap can inflate them. In 99 chalcogenide cells the electronic constant was a median 6% above that of a method in VASP, and the static one 9%. In every cell, the program warned that the k-points may be too few for this response.", "electronic_dielectric_constant": 12.3, "static_dielectric_constant": 33.8, "mean_born_charges_e": {"Sb": 2.59, "Se": -2.3}}, "notes_on_the_results": {"remarks": ["1 of the 6 melts ended with crystallites or stacked layers, and is left out."]}, "run_times": ["r²SCAN+rVV10 relaxation, perturbation theory with a field and Allen–Feldman sums in our DFT code, 5 runs (98 to 102 atoms): 991 to 1,188 s each on 16 vCPUs (AMD EPYC)."]}